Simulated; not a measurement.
{"series": "Ions by the loss of H from disilanes, in the gas", "what_changes": "the groups on the silicons", "about": "These values are gathered from the members' own records, and the series may have further members that aren't given here. A pair of members is compared in the methods that have both. The methods disagree on it if two put it in opposite orders, each by more than any stated margin, and it's otherwise too close to tell if one is within that margin. Signs are counted likewise. A percentage is null where the mean size is within the margin. Agreement between methods doesn't show that they're right.", "quantities": [{"quantity": "the threshold at 0 K of dissociative attachment, with the electron on what is lost, in eV", "methods_and_checks": ["A threshold is the least energy that an electron has to bring for the parts at rest, with no barrier or resonance calculated, and a negative one means that the step gives out energy. Single points in PySCF, in a triple-zeta basis with diffuse functions (quadruple zeta for CCSD(T)), on ωB97X-D3(BJ) structures, with a shared spin–orbit shift and, unless the value is vertical, zero-point energy. A member may never have been made. Each ion has the lowest form that any start reached. Other isomers weren't searched for, and may lie lower. Thresholds of attachment aren't checked against measurements."], "members": [{"member": "e⁻ + Si2H6 → Si2H5 + H⁻", "ωB97M-V": 3.03, "PBE0-D3(BJ)": 3.0, "r²SCAN-D4": 2.91, "B2GP-PLYP-D3(BJ)": 3.18, "CCSD(T)": 3.05}, {"member": "e⁻ + Si2H5Cl → SiH2ClSiH2 + H⁻", "ωB97M-V": 3.01, "PBE0-D3(BJ)": 2.98, "r²SCAN-D4": 2.89, "B2GP-PLYP-D3(BJ)": 3.16, "CCSD(T)": 3.04}, {"member": "e⁻ + Si2H5Cl → SiH3SiHCl + H⁻", "ωB97M-V": 3.01, "PBE0-D3(BJ)": 2.97, "r²SCAN-D4": 2.88, "B2GP-PLYP-D3(BJ)": 3.16, "CCSD(T)": 3.05}, {"member": "e⁻ + Si2HCl5 → Si(SiCl3)Cl2 + H⁻", "ωB97M-V": 2.98, "PBE0-D3(BJ)": 2.94, "r²SCAN-D4": 2.85, "B2GP-PLYP-D3(BJ)": 3.13, "CCSD(T)": 3.05}, {"member": "e⁻ + (SiMeCl2)2 → CH3SiCl2SiCl2CH2 + H⁻", "ωB97M-V": 3.58, "PBE0-D3(BJ)": 3.63, "r²SCAN-D4": 3.46, "B2GP-PLYP-D3(BJ)": 3.74, "CCSD(T)": 3.61}, {"member": "e⁻ + Si2H5(NiPr2) → SiH3SiHN(CH(CH3)2)2 + H⁻", "ωB97M-V": 2.88, "PBE0-D3(BJ)": 2.83, "r²SCAN-D4": 2.74, "B2GP-PLYP-D3(BJ)": 3.02, "CCSD(T)": 2.9}], "agreement": {"margin": 0.05, "all methods": {"on_each_member's_sign": {"agree": 6, "disagree": 0}, "on_each_pair's_order": {"agree": 9, "disagree": 0, "too_close_to_tell": 6}}, "PBE0-D3(BJ) against ωB97M-V": {"on_each_member's_sign": {"agree": 6, "disagree": 0}, "on_each_pair's_order": {"agree": 9, "disagree": 0, "too_close_to_tell": 6}, "mean_difference": -0.0233, "mean_absolute_difference_as_percent_of_the_mean_size": 1.3, "mean_absolute_difference_in_changes_between_members_as_percent_of_their_mean_size": 14.8}, "r²SCAN-D4 against ωB97M-V": {"on_each_member's_sign": {"agree": 6, "disagree": 0}, "on_each_pair's_order": {"agree": 9, "disagree": 0, "too_close_to_tell": 6}, "mean_difference": -0.127, "mean_absolute_difference_as_percent_of_the_mean_size": 4.1, "mean_absolute_difference_in_changes_between_members_as_percent_of_their_mean_size": 3.8}, "B2GP-PLYP-D3(BJ) against ωB97M-V": {"on_each_member's_sign": {"agree": 6, "disagree": 0}, "on_each_pair's_order": {"agree": 9, "disagree": 0, "too_close_to_tell": 6}, "mean_difference": 0.15, "mean_absolute_difference_as_percent_of_the_mean_size": 4.9, "mean_absolute_difference_in_changes_between_members_as_percent_of_their_mean_size": 2.7}, "CCSD(T) against ωB97M-V": {"on_each_member's_sign": {"agree": 6, "disagree": 0}, "on_each_pair's_order": {"agree": 9, "disagree": 0, "too_close_to_tell": 6}, "mean_difference": 0.035, "mean_absolute_difference_as_percent_of_the_mean_size": 1.1, "mean_absolute_difference_in_changes_between_members_as_percent_of_their_mean_size": 8.5}}}, {"quantity": "the threshold at 0 K of dissociative ionisation, in eV", "methods_and_checks": ["A threshold is the least energy that an electron has to bring for the parts at rest, with no barrier or resonance calculated, and a negative one means that the step gives out energy. Single points in PySCF, in a triple-zeta basis with diffuse functions (quadruple zeta for CCSD(T)), on ωB97X-D3(BJ) structures, with a shared spin–orbit shift and, unless the value is vertical, zero-point energy. A member may never have been made. Each ion has the lowest form that any start reached. Other isomers weren't searched for, and may lie lower. The check that follows covers only the members that are marked as within it. On 16 measured thresholds of dissociative ionisation (of halomethanes, three hydrides and three carbonyls), ωB97M-V is off by a mean of 0.25 eV (2.1%), which passes the limit of 3% that was set beforehand, as do its trends."], "members": [{"member": "e⁻ + Si2H6 → Si2H5⁺ + H + 2 e⁻", "ωB97M-V": 11.3, "PBE0-D3(BJ)": 11.32, "r²SCAN-D4": 11.43, "B2GP-PLYP-D3(BJ)": 11.24, "CCSD(T)": 11.4}, {"member": "e⁻ + Si2H5Cl → SiH2ClSiH2⁺ (rearranged) + H + 2 e⁻", "note": "SiH2ClSiH2⁺ has 1 new Si–Cl contact at a bonding distance (2.22 Å). So this value isn't comparable with an intact ion's.", "ωB97M-V": 10.89, "PBE0-D3(BJ)": 10.86, "r²SCAN-D4": 10.94, "B2GP-PLYP-D3(BJ)": 10.89, "CCSD(T)": 11.03}, {"member": "e⁻ + Si2H5Cl → SiH3SiHCl⁺ + H + 2 e⁻", "ωB97M-V": 11.03, "PBE0-D3(BJ)": 11.03, "r²SCAN-D4": 11.11, "B2GP-PLYP-D3(BJ)": 10.99, "CCSD(T)": 11.15}, {"member": "e⁻ + Si2HCl5 → Si(SiCl3)Cl2⁺ + H + 2 e⁻", "ωB97M-V": 11.19, "PBE0-D3(BJ)": 11.14, "r²SCAN-D4": 11.17, "B2GP-PLYP-D3(BJ)": 11.16, "CCSD(T)": 11.31}, {"member": "e⁻ + (SiMeCl2)2 → CH3SiCl2SiCl2CH2⁺ (rearranged) + H + 2 e⁻", "note": "CH3SiCl2SiCl2CH2⁺ has 1 new C–Si contact at a bonding distance (1.86 Å) and 1 new Si–Cl contact at a bonding distance (2.21 Å). So this value isn't comparable with an intact ion's.", "ωB97M-V": 9.99, "PBE0-D3(BJ)": 10.02, "r²SCAN-D4": 10.05, "B2GP-PLYP-D3(BJ)": 10.05, "CCSD(T)": 10.15}, {"member": "e⁻ + Si2H5(NiPr2) → SiH3SiHN(CH(CH3)2)2⁺ + H + 2 e⁻", "ωB97M-V": 9.37, "PBE0-D3(BJ)": 9.3, "r²SCAN-D4": 9.34, "B2GP-PLYP-D3(BJ)": 9.24, "CCSD(T)": 9.4}], "agreement": {"margin": 0.05, "all methods": {"on_each_member's_sign": {"agree": 6, "disagree": 0}, "on_each_pair's_order": {"agree": 15, "disagree": 0}}, "PBE0-D3(BJ) against ωB97M-V": {"on_each_member's_sign": {"agree": 6, "disagree": 0}, "on_each_pair's_order": {"agree": 15, "disagree": 0}, "mean_difference": -0.0167, "mean_absolute_difference_as_percent_of_the_mean_size": 0.3, "mean_absolute_difference_in_changes_between_members_as_percent_of_their_mean_size": 5.5}, "r²SCAN-D4 against ωB97M-V": {"on_each_member's_sign": {"agree": 6, "disagree": 0}, "on_each_pair's_order": {"agree": 15, "disagree": 0}, "mean_difference": 0.045, "mean_absolute_difference_as_percent_of_the_mean_size": 0.6, "mean_absolute_difference_in_changes_between_members_as_percent_of_their_mean_size": 8.3}, "B2GP-PLYP-D3(BJ) against ωB97M-V": {"on_each_member's_sign": {"agree": 6, "disagree": 0}, "on_each_pair's_order": {"agree": 15, "disagree": 0}, "mean_difference": -0.0333, "mean_absolute_difference_as_percent_of_the_mean_size": 0.5, "mean_absolute_difference_in_changes_between_members_as_percent_of_their_mean_size": 8.5}, "CCSD(T) against ωB97M-V": {"on_each_member's_sign": {"agree": 6, "disagree": 0}, "on_each_pair's_order": {"agree": 15, "disagree": 0}, "mean_difference": 0.112, "mean_absolute_difference_as_percent_of_the_mean_size": 1.1, "mean_absolute_difference_in_changes_between_members_as_percent_of_their_mean_size": 5.8}}}, {"quantity": "the threshold at 0 K of dissociative attachment, with the electron on what remains, in eV", "methods_and_checks": ["A threshold is the least energy that an electron has to bring for the parts at rest, with no barrier or resonance calculated, and a negative one means that the step gives out energy. Single points in PySCF, in a triple-zeta basis with diffuse functions (quadruple zeta for CCSD(T)), on ωB97X-D3(BJ) structures, with a shared spin–orbit shift and, unless the value is vertical, zero-point energy. A member may never have been made. Each ion has the lowest form that any start reached. Other isomers weren't searched for, and may lie lower. Thresholds of attachment aren't checked against measurements."], "members": [{"member": "e⁻ + Si2H6 → Si2H5⁻ + H", "ωB97M-V": 1.91, "PBE0-D3(BJ)": 1.84, "r²SCAN-D4": 1.87, "B2GP-PLYP-D3(BJ)": 2.01, "CCSD(T)": 1.95}, {"member": "e⁻ + Si2H5Cl → SiH2ClSiH2⁻ + H", "ωB97M-V": 1.53, "PBE0-D3(BJ)": 1.45, "r²SCAN-D4": 1.48, "B2GP-PLYP-D3(BJ)": 1.61, "CCSD(T)": 1.57}, {"member": "e⁻ + Si2H5Cl → SiH3SiHCl⁻ + H", "ωB97M-V": 1.55, "PBE0-D3(BJ)": 1.51, "r²SCAN-D4": 1.57, "B2GP-PLYP-D3(BJ)": 1.63, "CCSD(T)": 1.62}, {"member": "e⁻ + Si2HCl5 → Si(SiCl3)Cl2⁻ + H", "ωB97M-V": 0.52, "PBE0-D3(BJ)": 0.52, "r²SCAN-D4": 0.62, "B2GP-PLYP-D3(BJ)": 0.59, "CCSD(T)": 0.64}, {"member": "e⁻ + (SiMeCl2)2 → CH3SiCl2SiCl2CH2⁻ + H", "ωB97M-V": 2.03, "PBE0-D3(BJ)": 2.03, "r²SCAN-D4": 2.01, "B2GP-PLYP-D3(BJ)": 2.03, "CCSD(T)": 2.01}, {"member": "e⁻ + Si2H5(NiPr2) → SiH3SiHN(CH(CH3)2)2⁻ + H", "ωB97M-V": 2.11, "PBE0-D3(BJ)": 2.05, "r²SCAN-D4": 2.09, "B2GP-PLYP-D3(BJ)": 2.19, "CCSD(T)": 2.14}], "agreement": {"margin": 0.05, "all methods": {"on_each_member's_sign": {"agree": 6, "disagree": 0}, "on_each_pair's_order": {"agree": 12, "disagree": 0, "too_close_to_tell": 3}}, "PBE0-D3(BJ) against ωB97M-V": {"on_each_member's_sign": {"agree": 6, "disagree": 0}, "on_each_pair's_order": {"agree": 13, "disagree": 0, "too_close_to_tell": 2}, "mean_difference": -0.0417, "mean_absolute_difference_as_percent_of_the_mean_size": 2.6, "mean_absolute_difference_in_changes_between_members_as_percent_of_their_mean_size": 6.4}, "r²SCAN-D4 against ωB97M-V": {"on_each_member's_sign": {"agree": 6, "disagree": 0}, "on_each_pair's_order": {"agree": 14, "disagree": 0, "too_close_to_tell": 1}, "mean_difference": -0.00167, "mean_absolute_difference_as_percent_of_the_mean_size": 2.6, "mean_absolute_difference_in_changes_between_members_as_percent_of_their_mean_size": 9.5}, "B2GP-PLYP-D3(BJ) against ωB97M-V": {"on_each_member's_sign": {"agree": 6, "disagree": 0}, "on_each_pair's_order": {"agree": 13, "disagree": 0, "too_close_to_tell": 2}, "mean_difference": 0.0683, "mean_absolute_difference_as_percent_of_the_mean_size": 4.2, "mean_absolute_difference_in_changes_between_members_as_percent_of_their_mean_size": 5.4}, "CCSD(T) against ωB97M-V": {"on_each_member's_sign": {"agree": 6, "disagree": 0}, "on_each_pair's_order": {"agree": 14, "disagree": 0, "too_close_to_tell": 1}, "mean_difference": 0.0467, "mean_absolute_difference_as_percent_of_the_mean_size": 3.3, "mean_absolute_difference_in_changes_between_members_as_percent_of_their_mean_size": 8.4}}}]}